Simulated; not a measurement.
{"formula": "CoBr2", "space_group": "P-3m1", "property": "the elastic constants, and the bulk, shear and Young's moduli", "method": {"name": "small strains, starting from the crystal as relaxed in BLYP", "program": "our DFT code", "run_in": "BLYP", "as_run": ["Our DFT code strained the relaxed crystal, in BLYP."], "by_quantity": ["elastic constant C₁₁, elastic constant C₁₂, elastic constant C₁₃, elastic constant C₃₃, elastic constant C₄₄, elastic constant C₆₆: BLYP; from a calculation that gave no moduli"], "in_general": "The cell is strained slightly along each independent direction, its atoms are relaxed, and the elastic constants are read from the stresses, in the ground state's own method and magnetic order. The moduli are Hill's means for a dense polycrystal at 0 K. They say how a perfect crystal gives at first, and nothing of when it yields or breaks. Our DFT code, VASP or ABINIT gives the forces and stresses, and our own scripts fit the constants to them. Outside our DFT code they also relax the atoms, and they correct VASP's stress for its cutoff."}, "notes": ["Our DFT code strained the relaxed crystal, in BLYP."], "caution": "Some of these results are doubtful; see the notes after them.", "values": {"bulk_modulus_in_GPa": null, "shear_modulus_in_GPa": null, "Young's_modulus_in_GPa": null}, "structure": {"cell": {"a": 3.868, "c": 10.699}, "sites": [["Co", "1a", 0, 0, 0], ["Br", "2d", "1/3", "2/3", 0.1329]], "relaxed_in": "BLYP", "starting_structure": "a calculated one from the Materials Project"}, "notes_on_the_results": {"notes": ["Elastic constants in GPa (atoms relaxed under strains of about 1%, x along a and y in the plane of a and b, averaged over magnetic domains): C₁₁ = 30.7, C₁₂ = 11.7, C₁₃ = 0.0, C₃₃ = 0.1, C₄₄ = 0.1, C₁₄ = 0.0.", "Hill's mean would give a bulk modulus of 4.7 GPa and a shear modulus of 2.7 GPa. Those may be far off, and don't count as results, since the strain ε₃ costs too little to tell whether the crystal is mechanically stable."], "on_the_method": {"caveats": ["Its layers, chains or molecules are all but unbound in this functional, so its volume probably depends on where the relaxation stopped."]}}, "run_times": {"this_calculation": ["Our DFT code, BLYP relaxation in a fixed cell for the elastic constants, 9 runs (12 atoms, 576 k-points, spin-polarised): from 90 s (3 steps) to 15 min (6 steps) on 16 vCPUs (Intel Xeon), summing to 72 min."]}}